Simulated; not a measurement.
{"material": "amorphous In₆₀Sn₂₄Si₁₆ oxide", "nominal_atomic_percent": {"In": 22.22, "O": 62.96, "Si": 5.93, "Sn": 8.89}, "how_its_cells_were_made": "The learned potential PET-MAD-S 1.6 cooled 6 melts of about 99 atoms (starting temperature 3400 to 4200 K) at 76 to 250 K/ps, with its pressure corrected to DFT's, to 45% of their starting temperature, and then to 300 K in a few ps. VASP, in r²SCAN+rVV10 without spin, then relaxed each glass's atoms and volume at 0 K. Springs kept the hot anions from pairing. So fast a quench leaves more disorder than a real glass has, and the composition may really crystallise or unmix.", "cell": "Number 5 of 6. One cell's values scatter about the glass's.", "atoms_in_the_cell": {"In": 22, "O": 63, "Si": 6, "Sn": 9}, "structure": {"method": "A learned potential's quench, last relaxed in r²SCAN+rVV10 by our DFT code.", "cubic_cell_side_angstrom": 10.828, "positions_angstrom": {"In": [[7.54, 5.8, 5.2], [9.0, 8.79, 8.76], [0.83, 10.28, 5.42], [1.74, 4.28, 5.61], [8.34, 6.36, 0.28], [2.07, 6.77, 2.93], [3.7, 8.64, 4.99], [8.86, 0.8, 2.77], [7.72, 4.32, 2.62], [3.25, 5.08, 0.41], [3.23, 9.53, 8.02], [8.87, 3.06, 10.64], [0.8, 7.87, 10.4], [4.01, 9.1, 0.34], [6.56, 2.96, 6.37], [3.18, 1.87, 10.1], [8.4, 0.36, 6.2], [5.95, 1.79, 1.09], [8.61, 8.23, 3.31], [0.23, 2.17, 7.74], [6.12, 0.49, 9.06], [0.96, 3.15, 2.18]], "O": [[10.49, 6.22, 7.02], [10.63, 9.57, 9.65], [6.62, 8.67, 3.55], [3.6, 7.75, 6.91], [7.26, 10.73, 1.6], [10.22, 2.35, 3.5], [2.2, 5.15, 7.55], [4.08, 1.09, 8.19], [7.3, 0.22, 4.35], [9.52, 1.57, 9.15], [10.72, 3.42, 5.96], [1.5, 0.99, 9.19], [4.61, 3.39, 0.02], [2.46, 1.92, 1.29], [8.02, 4.59, 6.81], [7.24, 6.33, 3.09], [8.45, 8.32, 1.19], [9.91, 9.88, 3.74], [4.59, 5.91, 9.28], [10.66, 2.4, 0.59], [2.16, 2.4, 6.81], [9.26, 7.23, 4.97], [7.62, 7.17, 8.41], [4.62, 4.84, 2.37], [6.34, 4.02, 4.49], [5.91, 8.5, 0.9], [7.97, 4.69, 9.57], [0.64, 7.9, 1.67], [10.73, 4.23, 8.72], [3.65, 7.09, 1.09], [7.8, 2.43, 1.84], [2.43, 3.13, 3.88], [9.79, 6.93, 9.69], [10.41, 0.54, 6.59], [4.57, 10.31, 3.65], [10.34, 10.72, 1.36], [1.64, 6.1, 9.93], [6.84, 2.37, 10.06], [6.41, 5.63, 0.62], [0.98, 6.2, 4.78], [4.87, 2.01, 2.85], [1.7, 5.05, 1.84], [7.56, 9.84, 10.0], [2.86, 10.69, 6.28], [9.08, 4.58, 4.2], [2.24, 3.72, 9.79], [1.48, 0.5, 3.68], [8.4, 2.29, 5.35], [5.36, 4.0, 7.75], [8.07, 9.31, 6.99], [2.68, 10.07, 1.63], [5.56, 9.52, 5.78], [4.76, 0.4, 10.79], [1.81, 8.72, 4.03], [5.91, 6.64, 6.28], [9.2, 4.75, 1.19], [2.51, 8.97, 9.8], [4.08, 7.16, 3.66], [4.54, 2.07, 5.65], [6.94, 1.2, 7.35], [0.42, 8.51, 6.34], [3.75, 4.94, 5.46], [5.27, 9.35, 8.61]], "Si": [[9.62, 3.18, 4.8], [6.07, 10.0, 4.27], [1.43, 4.83, 8.96], [3.46, 1.44, 6.7], [7.28, 9.39, 0.71], [10.76, 7.1, 5.71]], "Sn": [[0.84, 9.72, 2.49], [10.81, 0.63, 10.4], [9.09, 5.56, 8.16], [4.21, 5.73, 7.28], [4.4, 3.69, 3.99], [5.4, 6.73, 2.18], [6.33, 8.3, 7.28], [3.24, 0.84, 2.79], [5.93, 4.39, 9.68]]}}, "density": {"method": "The volume that VASP's r²SCAN+rVV10 gave after the learned potential's quench.", "known_error": "It was 4% from the measured density (root mean square) in 45 oxide glasses and dense films.", "g_per_cm3": 6.24}, "thermal_conductivity": {"method": "Calculated by the harmonic theory of Allen and Feldman, in r²SCAN+rVV10 without spin, by our plane-wave PAW DFT code. That relaxed the cell's atoms again at its volume, to 0.003 eV/Å, and found its force constants by perturbation theory, at 500 eV and Γ. They were interpolated to 4×4×4 wavevectors, with the long-ranged forces of the Born charges. A mode's diffusivity sums its couplings to the others by the heat flux, and we gave that sum's delta function a Gaussian's standard deviation of 1.1 meV, which is four spacings of the lower half of the modes. The modes have Bose–Einstein statistics, and the structure is frozen at every temperature. Anharmonicity, the long free paths of sound waves, any electrons' heat and a film's interfaces are left out.", "known_error": "It usually reads low, and it failed its check on films. For about 55 bulk oxide glasses at room temperature, it gave a median 0.8 of the measured value, and 0.65 to 1.1 for eight in ten. About a quarter of those were measured as diffusivities, which we multiplied by our own heat capacities. For 19 oxide and nitride films the median was 0.8 too, but that range was 0.5 to 1.6, and it predicted the changes between one laboratory's films no better than assuming none. In–Zn and In–Ga–Zn oxides read 0.45 to 0.75, and no oxide of Hf or Zr could be checked. Other temperatures are nearly unchecked, and the cold values can be much lower still, as Si₃N₄'s was at 100 K.", "at_300_k_w_per_m_k": 0.706, "along_x_y_and_z_at_300_k_w_per_m_k": [0.696, 0.723, 0.701], "by_temperature_w_per_m_k": {"100 K": 0.403, "150 K": 0.526, "200 K": 0.61, "250 K": 0.667, "300 K": 0.706, "400 K": 0.755, "500 K": 0.782, "600 K": 0.798}}, "dielectric_response": {"method": "Perturbation theory in r²SCAN+rVV10 by our DFT code, on a shifted 2×2×2 mesh, with the ions' part from the harmonic modes at Γ. One soft mode can dominate that part in a cell.", "known_error": "These weren't themselves checked against measurements. In 356 oxide cells both constants were a median 2% above those of a method in VASP, whose static constant erred by about 25% against measured oxides. That one was 1.6 to 1.8 times too high for five of nine films with much La or Zr, and only 0.4 to 0.6 of the four highest measured constants, those of Nb₂O₅, SrTa₂O₆, LaLuO₃ and a bismuth borate.", "electronic_dielectric_constant": 4.04, "static_dielectric_constant": 15.0, "mean_born_charges_e": {"In": 3.32, "O": -2.05, "Si": 3.35, "Sn": 3.98}}, "notes_on_the_results": {"remarks": ["1 of the 6 melts showed Bragg peaks at first, and ended amorphous only when cooled again, faster."]}, "run_times": ["r²SCAN+rVV10 relaxation, perturbation theory with a field and Allen–Feldman sums in our DFT code (100 atoms): 686 s on 16 vCPUs (AMD EPYC)."]}